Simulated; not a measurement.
{"subject": "A step of wet etching: the Si–N bond of SiF₃–NHSi(NH₂)₃, attacked in water by H₃PO₄, with 3 further water molecules", "context": "The cluster is a free molecule that stands for one site of silicon nitride, with no lattice to hold it. The etchant is met in hot phosphoric acid. Clusters and etchants are crossed systematically, so this needn't be a workable etch, and one step's rate isn't a film's etch rate.", "cluster_smiles": "N[Si](N)(N)[NH:2][Si:1](F)(F)F", "etchant_smiles": "[OH:3]P(O)(O)=O", "numbered_atoms": "1 is the centre, 2 leaves it, and 3 or an atom like it attacks. Protons on N, O, S and halogens are free to move, so the names are of the starting forms.", "total_charge": 0, "method": {"search": "A learned potential (OrbMol-v2), with a correction for the solvent that we fitted to DFT, searched at random for the complexes, intermediates and saddles, with protons passing directly or by way of the other molecules. It kept only paths on which the named etchant breaks the named bond, though a water may bind the centre too, and which leave the cluster's other bonds whole. So an attack by another of the molecules, on another bond or on a capping group may be faster. Most of that search ran on a quicker network that we taught to copy the potential, which then refined the lowest. All structures are closed shells, so no path by way of radicals, or of the solid's own electrons and holes, was searched.", "structures_and_vibrations": "B3LYP-D4 in PySCF, in a C-PCM continuum of water with SMD's radii (but at least 2 Å for metals), then converged the lowest candidates, followed each saddle downhill to both its ends by relaxations in short steps, and gave the vibrations, by differences of its forces. Its basis is def2-SVP on H to F, and def2-TZVP on heavier atoms without the main groups' f functions, with diffuse functions on N, chalcogens and halogens. Every structure, vibration and energy here is from DFT or beyond. ", "energies": "Final energies are single points by PySCF, in the def2-TZVPD basis with density fitting, in SMD's continuum of water at 25 °C, with SMD18's radii for Br and I and at least 2 Å for each metal. Elements past Kr have def2's scalar-relativistic core potentials, and there is no other relativity, no spin–orbit coupling and no counterpoise correction. The second continuum is C-PCM, with 1.2 times the van der Waals radii (1.32 Å for H, and at least 2.4 Å for metals) and no surface tensions. The values in a vacuum are on the same structures. There most ions with two or more negative charges don't bind their last electrons, which only the basis holds in. CCSD(T) is a composite estimate of its basis limit in a vacuum, with ωB97M-V's solvation energy added: Hartree–Fock in quadruple zeta, MP2's correlation extrapolated from triple and quadruple zeta (both by PySCF), and Psi4's DLPNO-CCSD(T) less its local MP2 in triple zeta, with its normal cut-offs, but for a tight one on pairs and looser ones on triples. The bases are jun-cc-pV(n+d)Z for H, B to F and Al to Cl, cc-pwCVnZ for the d block, and aug-cc-pwCVnZ less its highest diffuse shell for the heavier p block, with core potentials from Cu on. The d block's outer cores and the heavier p block's d shells are correlated, and other cores are frozen. On 14 small reactions of ours, the local approximation was 0.014 eV (0.6% of their mean size) from canonical CCSD(T) on average, and at most 0.04 eV (3%), and bound every complex a little too weakly.", "charges_and_bond_orders": "Charges, Wiberg's bond orders (both in intrinsic atomic orbitals) and frontier levels are ωB97M-V's in SMD. Atoms are numbered by their lines in that point's own structure, and angles are in degrees.", "free_energies": "A free energy adds to each method's energy the zero-point and thermal terms of a rigid rotor and harmonic oscillator, with Grimme's free-rotor entropy for soft modes, at 1 mol/L. Each state is the lowest arrangement that was found for it, with no symmetry number or entropy of conformers, so values are for one bond. Changes of conformer and of hydrogen bonds, the moves of protons away from an intermediate's centre or within the reactants' and products' complexes, and a metal's uptake of water are all taken to be fast.", "barriers_and_rates": "The barrier is the largest rise in free energy along the path, from the separate reactants, their complex, or any intermediate that is reached before that rise's top. B3LYP-D4, with estimated thermal terms, judges which minima off the path are so reached. But where such a minimum seemed deep enough to raise the barrier, and its way in lay within about 30 kJ/mol of that top, ωB97M-V at 25 °C settles it for all methods. Every method's barrier is along the path that is lowest by ωB97M-V, which needn't be its own lowest. Rates are Eyring's, with no tunnelling or recrossing. The continuum is that of pure water at 25 °C at every temperature, which is a rough stand-in for a hot or concentrated bath, and its own entropy is counted in the energy. Bringing molecules together costs a gas's entropy here, so a barrier from the separate reactants probably grows too fast with temperature, by roughly 15 kJ/mol in 100 K, and these rates give no reliable activation energy."}, "known_errors": "These calculations missed their check against measurements, in every method. On 31 measured rates of molecules in water, ωB97M-V's barriers are 13 kJ/mol (17%) off on average, which is over a hundredfold in rate. It orders 49 of 53 clearly different pairs of molecules' rates rightly, but its differences are about as far off as the measured ones are large. Against 19 etch rates of Si, Ge and their compounds, each taken as one site's barrier, it's 27 kJ/mol (30%) off, and orders only 16 of 21 clear pairs rightly, so it doesn't predict selectivities. Its 22 activation energies are 30 kJ/mol (51%) too low on average. No molecule tested an oxidation, fluoride's attack on Si, or any bond of Si or Ge but Si–O, and nothing tested HfO₂, ZrO₂, a low-k film or any III–V compound but AlN. For Si–N bonds, ωB97M-V's barriers are 38 kJ/mol (40%) too low on average against six etch rates of silicon nitride, and they wrongly make it faster than silica in dilute HF. In our own tests, three new searches in place of the one, with an earlier and less thorough way of following them up, moved 102 barriers by 4 kJ/mol (6%) on average, 13 of them by over 10, and by at most 26. Converging and vibrating the structures again in a triple-zeta basis on every atom moved 21 smaller cases' barriers by 1.2 kJ/mol (1.4%) on average, and by at most 4. The forces leave out the grid's response. Adding it, on a finer grid, moved 34 structures' free energies by 0.3 kJ/mol on average (0.4% of a typical barrier), and by at most 3.", "separate_reactants": {"about": "The zero of every level is the cluster alone at 1 mol/L, and the etchant together with its waters at 1 mol/L, each in the continuum.", "cluster": {"centre": "Si6", "centre's_charge": 2.07, "centre's_neighbours": [{"atoms": "Si6–N5", "group": "NH(Si), which leaves", "length_ang": 1.663, "bond_order": 0.88, "charge": -1.23, "hydrogen_bonds_accepted": 0}, {"atoms": "Si6–F7", "group": "F", "length_ang": 1.598, "bond_order": 0.64, "charge": -0.58, "hydrogen_bonds_accepted": 0, "angle_from_the_leaving_atom": 115}, {"atoms": "Si6–F8", "group": "F", "length_ang": 1.597, "bond_order": 0.64, "charge": -0.57, "hydrogen_bonds_accepted": 0, "angle_from_the_leaving_atom": 115}, {"atoms": "Si6–F9", "group": "F", "length_ang": 1.597, "bond_order": 0.65, "charge": -0.57, "hydrogen_bonds_accepted": 0, "angle_from_the_leaving_atom": 111}], "highest_filled_eV": -9.478, "lowest_empty_eV": 0.656}, "etchant_with_its_waters": {"molecules": "H₃PO₄ + 3 H₂O", "highest_filled_eV": -11.023, "imaginary_modes_counted_as_real_per_cm": ["14i"]}}, "mechanism": "associative: the centre takes a new group, and the bond breaks afterwards", "lowest_path_found": [{"point": "the reactants' complex", "molecules": "Si₂H₈N₄F₃⁺ + H₂PO₄⁻ + 3 H₂O", "free_energy_at_25_C_kJ_per_mol": {"ωB97M-V": 0.6, "PBE0-D3(BJ)": -13.3, "r²SCAN-D4": -13.2, "LC-ωPBE-D3(BJ)": -7.2, "ωB97M-V in C-PCM": 4.0}, "energy_without_thermal_terms_by_ωB97M-V_kJ_per_mol": -71.9, "centre": "Si6", "centre's_charge": 2.08, "centre's_neighbours": [{"atoms": "Si6–N5", "group": "NH(Si), which leaves", "length_ang": 1.664, "bond_order": 0.85, "charge": -1.24, "hydrogen_bonds_accepted": 0}, {"atoms": "Si6–F7", "group": "F", "length_ang": 1.593, "bond_order": 0.65, "charge": -0.57, "hydrogen_bonds_accepted": 0, "angle_from_the_leaving_atom": 113}, {"atoms": "Si6–F8", "group": "F", "length_ang": 1.595, "bond_order": 0.65, "charge": -0.57, "hydrogen_bonds_accepted": 0, "angle_from_the_leaving_atom": 115}, {"atoms": "Si6–F9", "group": "F", "length_ang": 1.591, "bond_order": 0.66, "charge": -0.57, "hydrogen_bonds_accepted": 0, "angle_from_the_leaving_atom": 112}]}, {"point": "saddle 1", "what": "Between the two ends of its descents, Si6–O14 forms.", "unstable_mode_per_cm": "174i", "that_mode_mostly_changes": ["Si6–O14"], "free_energy_at_25_C_kJ_per_mol": {"ωB97M-V": 9.2, "PBE0-D3(BJ)": 4.0, "r²SCAN-D4": 1.2, "LC-ωPBE-D3(BJ)": 7.9, "ωB97M-V in C-PCM": 13.7}, "energy_without_thermal_terms_by_ωB97M-V_kJ_per_mol": -73.4, "centre": "Si6", "centre's_charge": 2.02, "centre's_neighbours": [{"atoms": "Si6–N5", "group": "NH(Si), which leaves", "length_ang": 1.698, "bond_order": 0.78, "charge": -1.2, "hydrogen_bonds_accepted": 0}, {"atoms": "Si6–F7", "group": "F", "length_ang": 1.605, "bond_order": 0.63, "charge": -0.57, "hydrogen_bonds_accepted": 0, "angle_from_the_leaving_atom": 123}, {"atoms": "Si6–F8", "group": "F", "length_ang": 1.602, "bond_order": 0.64, "charge": -0.57, "hydrogen_bonds_accepted": 0, "angle_from_the_leaving_atom": 117}, {"atoms": "Si6–F9", "group": "F", "length_ang": 1.636, "bond_order": 0.58, "charge": -0.61, "hydrogen_bonds_accepted": 0, "angle_from_the_leaving_atom": 102}, {"atoms": "Si6–O14", "group": "O(P)", "length_ang": 2.278, "bond_order": 0.23, "charge": -1.01, "hydrogen_bonds_accepted": 1, "angle_from_the_leaving_atom": 85}]}, {"point": "intermediate 1", "what": "an adduct", "molecules": "Si₂H₁₀PN₄O₄F₃ + 3 H₂O", "free_energy_at_25_C_kJ_per_mol": {"ωB97M-V": -33.3, "PBE0-D3(BJ)": -41.3, "r²SCAN-D4": -43.8, "LC-ωPBE-D3(BJ)": -44.9, "ωB97M-V in C-PCM": -19.9}, "energy_without_thermal_terms_by_ωB97M-V_kJ_per_mol": -120.0, "centre": "Si6", "centre's_charge": 1.98, "centre's_neighbours": [{"atoms": "Si6–N5", "group": "NH(Si), which leaves", "length_ang": 1.737, "bond_order": 0.72, "charge": -1.18, "hydrogen_bonds_accepted": 0}, {"atoms": "Si6–F7", "group": "F", "length_ang": 1.647, "bond_order": 0.58, "charge": -0.58, "hydrogen_bonds_accepted": 1, "angle_from_the_leaving_atom": 122}, {"atoms": "Si6–F8", "group": "F", "length_ang": 1.642, "bond_order": 0.59, "charge": -0.59, "hydrogen_bonds_accepted": 0, "angle_from_the_leaving_atom": 125}, {"atoms": "Si6–F9", "group": "F", "length_ang": 1.692, "bond_order": 0.52, "charge": -0.65, "hydrogen_bonds_accepted": 0, "angle_from_the_leaving_atom": 91}, {"atoms": "Si6–O14", "group": "O(P)", "length_ang": 1.75, "bond_order": 0.52, "charge": -1.01, "hydrogen_bonds_accepted": 0, "angle_from_the_leaving_atom": 87}]}, {"point": "saddle 2", "what": "Between the two ends of its descents, H25 moves from O15 to N5 and H28 moves from O13 to O15.", "unstable_mode_per_cm": "964i", "that_mode_mostly_changes": ["N5–H25", "O15–H25"], "free_energy_at_25_C_kJ_per_mol": {"ωB97M-V": 2.7, "PBE0-D3(BJ)": -7.7, "r²SCAN-D4": -15.2, "LC-ωPBE-D3(BJ)": -8.2, "ωB97M-V in C-PCM": 19.1}, "energy_without_thermal_terms_by_ωB97M-V_kJ_per_mol": -76.5, "centre": "Si6", "centre's_charge": 1.98, "centre's_neighbours": [{"atoms": "Si6–N5", "group": "NH(Si), which leaves", "length_ang": 1.809, "bond_order": 0.6, "charge": -1.08, "hydrogen_bonds_accepted": 1}, {"atoms": "Si6–F7", "group": "F", "length_ang": 1.702, "bond_order": 0.49, "charge": -0.63, "hydrogen_bonds_accepted": 0, "angle_from_the_leaving_atom": 89}, {"atoms": "Si6–F8", "group": "F", "length_ang": 1.704, "bond_order": 0.5, "charge": -0.62, "hydrogen_bonds_accepted": 1, "angle_from_the_leaving_atom": 89}, {"atoms": "Si6–F9", "group": "F", "length_ang": 1.629, "bond_order": 0.63, "charge": -0.58, "hydrogen_bonds_accepted": 0, "angle_from_the_leaving_atom": 123}, {"atoms": "Si6–O10", "group": "O(P)", "length_ang": 1.66, "bond_order": 0.68, "charge": -0.99, "hydrogen_bonds_accepted": 0, "angle_from_the_leaving_atom": 117}], "other_changing_bonds": [{"atoms": "N5–H25", "length_ang": 1.291, "bond_order": 0.43}, {"atoms": "O15–H25", "length_ang": 1.238, "bond_order": 0.4}]}, {"point": "intermediate 2", "what": "an adduct", "molecules": "Si₂H₁₀PN₄O₄F₃ + 3 H₂O", "free_energy_at_25_C_kJ_per_mol": {"ωB97M-V": -30.7, "PBE0-D3(BJ)": -36.0, "r²SCAN-D4": -40.0, "LC-ωPBE-D3(BJ)": -39.5, "ωB97M-V in C-PCM": -23.2}, "energy_without_thermal_terms_by_ωB97M-V_kJ_per_mol": -111.9, "centre": "Si6", "centre's_charge": 2.02, "centre's_neighbours": [{"atoms": "Si6–N5", "group": "NH₂(Si), which leaves", "length_ang": 1.973, "bond_order": 0.43, "charge": -0.97, "hydrogen_bonds_accepted": 0}, {"atoms": "Si6–F7", "group": "F", "length_ang": 1.623, "bond_order": 0.61, "charge": -0.59, "hydrogen_bonds_accepted": 0, "angle_from_the_leaving_atom": 87}, {"atoms": "Si6–F8", "group": "F", "length_ang": 1.659, "bond_order": 0.57, "charge": -0.62, "hydrogen_bonds_accepted": 0, "angle_from_the_leaving_atom": 178}, {"atoms": "Si6–F9", "group": "F", "length_ang": 1.627, "bond_order": 0.6, "charge": -0.58, "hydrogen_bonds_accepted": 0, "angle_from_the_leaving_atom": 87}, {"atoms": "Si6–O12", "group": "O(P)", "length_ang": 1.644, "bond_order": 0.67, "charge": -1.0, "hydrogen_bonds_accepted": 0, "angle_from_the_leaving_atom": 87}]}, {"point": "saddle 3", "what": "Between the two ends of its descents, Si6–N5 breaks.", "unstable_mode_per_cm": "39i", "that_mode_mostly_changes": ["N5–Si6"], "free_energy_at_25_C_kJ_per_mol": {"ωB97M-V": -17.4, "PBE0-D3(BJ)": -21.0, "r²SCAN-D4": -26.8, "LC-ωPBE-D3(BJ)": -18.9, "ωB97M-V in C-PCM": -15.4}, "energy_without_thermal_terms_by_ωB97M-V_kJ_per_mol": -90.9, "centre": "Si6", "centre's_charge": 2.1, "centre's_neighbours": [{"atoms": "Si6–N5", "group": "NH₂(Si), which leaves", "length_ang": 2.777, "bond_order": 0.1, "charge": -1.02, "hydrogen_bonds_accepted": 0}, {"atoms": "Si6–F7", "group": "F", "length_ang": 1.584, "bond_order": 0.66, "charge": -0.56, "hydrogen_bonds_accepted": 0, "angle_from_the_leaving_atom": 75}, {"atoms": "Si6–F8", "group": "F", "length_ang": 1.602, "bond_order": 0.64, "charge": -0.58, "hydrogen_bonds_accepted": 0, "angle_from_the_leaving_atom": 172}, {"atoms": "Si6–F9", "group": "F", "length_ang": 1.586, "bond_order": 0.66, "charge": -0.56, "hydrogen_bonds_accepted": 0, "angle_from_the_leaving_atom": 73}, {"atoms": "Si6–O12", "group": "O(P)", "length_ang": 1.596, "bond_order": 0.76, "charge": -0.99, "hydrogen_bonds_accepted": 0, "angle_from_the_leaving_atom": 81}]}, {"point": "the products' complex", "molecules": "SiH₂PO₅F₃²⁻ + SiH₁₀N₄²⁺ + 2 H₂O", "free_energy_at_25_C_kJ_per_mol": {"ωB97M-V": -56.8, "PBE0-D3(BJ)": -61.1, "r²SCAN-D4": -68.8, "LC-ωPBE-D3(BJ)": -63.7, "ωB97M-V in C-PCM": -47.7}, "energy_without_thermal_terms_by_ωB97M-V_kJ_per_mol": -144.0, "centre": "Si6", "centre's_charge": 2.0, "centre's_neighbours": [{"atoms": "Si6–N5", "group": "NH₃(Si), which leaves", "length_ang": 4.289, "bond_order": 0, "charge": -0.81, "hydrogen_bonds_accepted": 0}, {"atoms": "Si6–F7", "group": "F", "length_ang": 1.635, "bond_order": 0.6, "charge": -0.6, "hydrogen_bonds_accepted": 0}, {"atoms": "Si6–F8", "group": "F", "length_ang": 1.701, "bond_order": 0.5, "charge": -0.64, "hydrogen_bonds_accepted": 1}, {"atoms": "Si6–F9", "group": "F", "length_ang": 1.729, "bond_order": 0.47, "charge": -0.62, "hydrogen_bonds_accepted": 1}, {"atoms": "Si6–O10", "group": "O(P)", "length_ang": 1.675, "bond_order": 0.63, "charge": -1.0, "hydrogen_bonds_accepted": 0}, {"atoms": "Si6–O15", "group": "OH", "length_ang": 1.656, "bond_order": 0.74, "charge": -0.92, "hydrogen_bonds_accepted": 0}]}], "barrier": {"at_25_C_kJ_per_mol": {"ωB97M-V": 36.0, "PBE0-D3(BJ)": 33.6, "r²SCAN-D4": 28.5, "LC-ωPBE-D3(BJ)": 36.7, "ωB97M-V in C-PCM": 38.9}, "range_over_the_methods_kJ_per_mol": 10.4, "that_range_as_percent_of_ωB97M-V's_barrier": 29, "by_ωB97M-V_it_runs": "from intermediate 1 to saddle 2", "its_parts_by_ωB97M-V_kJ_per_mol": {"energy_in_a_vacuum": 38.1, "the_continuum": 5.4, "zero_point_energy": -11.1, "thermal_enthalpy": -2.7, "minus_T_times_entropy": 6.2}, "the_same_rise_by_the_structures'_B3LYP-D4_kJ_per_mol": 33.6}, "rates": [{"celsius": 25, "barrier_by_ωB97M-V_kJ_per_mol": 36.0, "log10_of_the_rate_per_second_with_1_mol_per_L_of_etchant": {"ωB97M-V": 6.5, "PBE0-D3(BJ)": 6.9, "r²SCAN-D4": 7.8, "LC-ωPBE-D3(BJ)": 6.4, "ωB97M-V in C-PCM": 6.0}}, {"celsius": 80, "barrier_by_ωB97M-V_kJ_per_mol": 36.9, "log10_of_the_rate_per_second_with_1_mol_per_L_of_etchant": {"ωB97M-V": 7.4, "PBE0-D3(BJ)": 7.7, "r²SCAN-D4": 8.5, "LC-ωPBE-D3(BJ)": 7.3, "ωB97M-V in C-PCM": 7.0}}, {"celsius": 160, "barrier_by_ωB97M-V_kJ_per_mol": 39.9, "log10_of_the_rate_per_second_with_1_mol_per_L_of_etchant": {"ωB97M-V": 8.1, "PBE0-D3(BJ)": 8.6, "r²SCAN-D4": 9.1, "LC-ωPBE-D3(BJ)": 8.2, "ωB97M-V in C-PCM": 6.8}}], "another_path": {"mechanism": "associative: the centre takes a new group, and the bond breaks afterwards", "points": ["the reactants' complex", {"point": "saddle 4", "what": "Between the two ends of its descents, Si6–O15 forms.", "unstable_mode_per_cm": "63i", "that_mode_mostly_changes": ["Si6–O15"], "free_energy_at_25_C_kJ_per_mol": {"ωB97M-V": 12.6, "PBE0-D3(BJ)": 4.3, "r²SCAN-D4": 2.3, "LC-ωPBE-D3(BJ)": 10.4, "ωB97M-V in C-PCM": 15.1}, "energy_without_thermal_terms_by_ωB97M-V_kJ_per_mol": -62.8, "centre": "Si6", "centre's_charge": 2.06, "centre's_neighbours": [{"atoms": "Si6–N5", "group": "NH(Si), which leaves", "length_ang": 1.68, "bond_order": 0.82, "charge": -1.22, "hydrogen_bonds_accepted": 0}, {"atoms": "Si6–F7", "group": "F", "length_ang": 1.605, "bond_order": 0.63, "charge": -0.58, "hydrogen_bonds_accepted": 0, "angle_from_the_leaving_atom": 109}, {"atoms": "Si6–F8", "group": "F", "length_ang": 1.594, "bond_order": 0.65, "charge": -0.57, "hydrogen_bonds_accepted": 0, "angle_from_the_leaving_atom": 118}, {"atoms": "Si6–F9", "group": "F", "length_ang": 1.591, "bond_order": 0.66, "charge": -0.57, "hydrogen_bonds_accepted": 0, "angle_from_the_leaving_atom": 114}, {"atoms": "Si6–O15", "group": "OH₂", "length_ang": 2.777, "bond_order": 0.09, "charge": -0.82, "hydrogen_bonds_accepted": 0, "angle_from_the_leaving_atom": 81}]}, {"point": "intermediate 3", "what": "an adduct", "molecules": "Si₂H₁₀N₄OF₃⁺ + H₂PO₄⁻ + 2 H₂O", "free_energy_at_25_C_kJ_per_mol": {"ωB97M-V": -13.3, "PBE0-D3(BJ)": -22.8, "r²SCAN-D4": -26.1, "LC-ωPBE-D3(BJ)": -21.1, "ωB97M-V in C-PCM": -8.3}, "energy_without_thermal_terms_by_ωB97M-V_kJ_per_mol": -95.6, "centre": "Si6", "centre's_charge": 1.99, "centre's_neighbours": [{"atoms": "Si6–N5", "group": "NH(Si), which leaves", "length_ang": 1.717, "bond_order": 0.76, "charge": -1.19, "hydrogen_bonds_accepted": 0}, {"atoms": "Si6–F7", "group": "F", "length_ang": 1.674, "bond_order": 0.54, "charge": -0.62, "hydrogen_bonds_accepted": 0, "angle_from_the_leaving_atom": 95}, {"atoms": "Si6–F8", "group": "F", "length_ang": 1.633, "bond_order": 0.59, "charge": -0.6, "hydrogen_bonds_accepted": 0, "angle_from_the_leaving_atom": 121}, {"atoms": "Si6–F9", "group": "F", "length_ang": 1.631, "bond_order": 0.6, "charge": -0.6, "hydrogen_bonds_accepted": 0, "angle_from_the_leaving_atom": 121}, {"atoms": "Si6–O15", "group": "OH₂", "length_ang": 1.869, "bond_order": 0.43, "charge": -0.73, "hydrogen_bonds_accepted": 0, "angle_from_the_leaving_atom": 91}]}, {"point": "saddle 5", "what": "Between the two ends of its descents, H25 moves from O15 to O16 and H31 moves from O16 to O13.", "unstable_mode_per_cm": "611i", "that_mode_mostly_changes": ["O16–H31", "O13–H31"], "free_energy_at_25_C_kJ_per_mol": {"ωB97M-V": -2.2, "PBE0-D3(BJ)": -13.6, "r²SCAN-D4": -20.6, "LC-ωPBE-D3(BJ)": -13.2, "ωB97M-V in C-PCM": 1.4}, "energy_without_thermal_terms_by_ωB97M-V_kJ_per_mol": -74.4, "centre": "Si6", "centre's_charge": 1.96, "centre's_neighbours": [{"atoms": "Si6–N5", "group": "NH(Si), which leaves", "length_ang": 1.737, "bond_order": 0.73, "charge": -1.19, "hydrogen_bonds_accepted": 0}, {"atoms": "Si6–F7", "group": "F", "length_ang": 1.731, "bond_order": 0.48, "charge": -0.64, "hydrogen_bonds_accepted": 0, "angle_from_the_leaving_atom": 87}, {"atoms": "Si6–F8", "group": "F", "length_ang": 1.64, "bond_order": 0.59, "charge": -0.61, "hydrogen_bonds_accepted": 0, "angle_from_the_leaving_atom": 120}, {"atoms": "Si6–F9", "group": "F", "length_ang": 1.653, "bond_order": 0.57, "charge": -0.61, "hydrogen_bonds_accepted": 0, "angle_from_the_leaving_atom": 129}, {"atoms": "Si6–O15", "group": "OH", "length_ang": 1.747, "bond_order": 0.58, "charge": -0.89, "hydrogen_bonds_accepted": 1, "angle_from_the_leaving_atom": 94}], "other_changing_bonds": [{"atoms": "O13–H31", "length_ang": 1.205, "bond_order": 0.42}, {"atoms": "O15–H25", "length_ang": 1.527, "bond_order": 0.19}, {"atoms": "O16–H25", "length_ang": 1.032, "bond_order": 0.65}, {"atoms": "O16–H31", "length_ang": 1.205, "bond_order": 0.41}]}, {"point": "intermediate 4", "what": "an adduct", "molecules": "Si₂H₁₀N₄OF₃⁺ + H₂PO₄⁻ + 2 H₂O", "free_energy_at_25_C_kJ_per_mol": {"ωB97M-V": -36.1, "PBE0-D3(BJ)": -44.0, "r²SCAN-D4": -48.9, "LC-ωPBE-D3(BJ)": -46.4, "ωB97M-V in C-PCM": -30.8}, "energy_without_thermal_terms_by_ωB97M-V_kJ_per_mol": -125.6, "centre": "Si6", "centre's_charge": 1.97, "centre's_neighbours": [{"atoms": "Si6–N5", "group": "NH(Si), which leaves", "length_ang": 1.747, "bond_order": 0.69, "charge": -1.19, "hydrogen_bonds_accepted": 0}, {"atoms": "Si6–F7", "group": "F", "length_ang": 1.697, "bond_order": 0.5, "charge": -0.66, "hydrogen_bonds_accepted": 0, "angle_from_the_leaving_atom": 91}, {"atoms": "Si6–F8", "group": "F", "length_ang": 1.642, "bond_order": 0.6, "charge": -0.6, "hydrogen_bonds_accepted": 0, "angle_from_the_leaving_atom": 122}, {"atoms": "Si6–F9", "group": "F", "length_ang": 1.725, "bond_order": 0.47, "charge": -0.65, "hydrogen_bonds_accepted": 0, "angle_from_the_leaving_atom": 89}, {"atoms": "Si6–O15", "group": "OH", "length_ang": 1.674, "bond_order": 0.68, "charge": -0.89, "hydrogen_bonds_accepted": 1, "angle_from_the_leaving_atom": 120}]}, {"point": "saddle 6", "what": "Between the two ends of its descents, H29 moves from O13 to N5.", "unstable_mode_per_cm": "936i", "that_mode_mostly_changes": ["N5–H29", "O13–H29"], "free_energy_at_25_C_kJ_per_mol": {"ωB97M-V": -12.6, "PBE0-D3(BJ)": -22.3, "r²SCAN-D4": -28.4, "LC-ωPBE-D3(BJ)": -24.0, "ωB97M-V in C-PCM": -8.5}, "energy_without_thermal_terms_by_ωB97M-V_kJ_per_mol": -76.3, "centre": "Si6", "centre's_charge": 1.99, "centre's_neighbours": [{"atoms": "Si6–N5", "group": "NH₂(Si), which leaves", "length_ang": 1.807, "bond_order": 0.59, "charge": -1.08, "hydrogen_bonds_accepted": 0}, {"atoms": "Si6–F7", "group": "F", "length_ang": 1.69, "bond_order": 0.52, "charge": -0.64, "hydrogen_bonds_accepted": 0, "angle_from_the_leaving_atom": 90}, {"atoms": "Si6–F8", "group": "F", "length_ang": 1.631, "bond_order": 0.61, "charge": -0.59, "hydrogen_bonds_accepted": 0, "angle_from_the_leaving_atom": 120}, {"atoms": "Si6–F9", "group": "F", "length_ang": 1.7, "bond_order": 0.48, "charge": -0.62, "hydrogen_bonds_accepted": 1, "angle_from_the_leaving_atom": 89}, {"atoms": "Si6–O15", "group": "OH", "length_ang": 1.673, "bond_order": 0.7, "charge": -0.87, "hydrogen_bonds_accepted": 1, "angle_from_the_leaving_atom": 119}], "other_changing_bonds": [{"atoms": "N5–H29", "length_ang": 1.272, "bond_order": 0.43}, {"atoms": "O13–H29", "length_ang": 1.239, "bond_order": 0.4}], "other_imaginary_modes_counted_as_real_per_cm": ["45i"]}, {"point": "intermediate 5", "what": "an adduct", "molecules": "Si₂H₁₀N₄OF₃⁺ + H₂PO₄⁻ + 2 H₂O", "free_energy_at_25_C_kJ_per_mol": {"ωB97M-V": -26.2, "PBE0-D3(BJ)": -33.9, "r²SCAN-D4": -38.2, "LC-ωPBE-D3(BJ)": -34.1, "ωB97M-V in C-PCM": -19.5}, "energy_without_thermal_terms_by_ωB97M-V_kJ_per_mol": -108.3, "centre": "Si6", "centre's_charge": 2.0, "centre's_neighbours": [{"atoms": "Si6–N5", "group": "NH₂(Si), which leaves", "length_ang": 2.004, "bond_order": 0.42, "charge": -0.97, "hydrogen_bonds_accepted": 0}, {"atoms": "Si6–F7", "group": "F", "length_ang": 1.635, "bond_order": 0.59, "charge": -0.59, "hydrogen_bonds_accepted": 0, "angle_from_the_leaving_atom": 86}, {"atoms": "Si6–F8", "group": "F", "length_ang": 1.666, "bond_order": 0.55, "charge": -0.63, "hydrogen_bonds_accepted": 0, "angle_from_the_leaving_atom": 174}, {"atoms": "Si6–F9", "group": "F", "length_ang": 1.635, "bond_order": 0.58, "charge": -0.59, "hydrogen_bonds_accepted": 0, "angle_from_the_leaving_atom": 86}, {"atoms": "Si6–O15", "group": "OH", "length_ang": 1.627, "bond_order": 0.79, "charge": -0.93, "hydrogen_bonds_accepted": 0, "angle_from_the_leaving_atom": 93}]}, {"point": "saddle 7", "what": "Between the two ends of its descents, Si6–O10 forms.", "unstable_mode_per_cm": "52i", "that_mode_mostly_changes": ["Si6–O10"], "free_energy_at_25_C_kJ_per_mol": {"ωB97M-V": 2.8, "PBE0-D3(BJ)": 0.6, "r²SCAN-D4": -5.9, "LC-ωPBE-D3(BJ)": -3.7, "ωB97M-V in C-PCM": 15.9}, "energy_without_thermal_terms_by_ωB97M-V_kJ_per_mol": -82.5, "centre": "Si6", "centre's_charge": 1.99, "centre's_neighbours": [{"atoms": "Si6–N5", "group": "NH₂(Si), which leaves", "length_ang": 1.904, "bond_order": 0.48, "charge": -0.98, "hydrogen_bonds_accepted": 0}, {"atoms": "Si6–F7", "group": "F", "length_ang": 1.659, "bond_order": 0.57, "charge": -0.58, "hydrogen_bonds_accepted": 1, "angle_from_the_leaving_atom": 145}, {"atoms": "Si6–F8", "group": "F", "length_ang": 1.688, "bond_order": 0.51, "charge": -0.6, "hydrogen_bonds_accepted": 1, "angle_from_the_leaving_atom": 86}, {"atoms": "Si6–F9", "group": "F", "length_ang": 1.656, "bond_order": 0.56, "charge": -0.62, "hydrogen_bonds_accepted": 0, "angle_from_the_leaving_atom": 86}, {"atoms": "Si6–O10", "group": "O(P)", "length_ang": 2.876, "bond_order": 0.07, "charge": -1.08, "hydrogen_bonds_accepted": 1, "angle_from_the_leaving_atom": 65}, {"atoms": "Si6–O15", "group": "OH", "length_ang": 1.642, "bond_order": 0.74, "charge": -0.92, "hydrogen_bonds_accepted": 0, "angle_from_the_leaving_atom": 107}]}, {"point": "intermediate 6", "what": "an adduct", "molecules": "Si₂H₁₂PN₄O₅F₃ + 2 H₂O", "free_energy_at_25_C_kJ_per_mol": {"ωB97M-V": -60.9, "PBE0-D3(BJ)": -61.9, "r²SCAN-D4": -69.1, "LC-ωPBE-D3(BJ)": -71.8, "ωB97M-V in C-PCM": -56.1}, "energy_without_thermal_terms_by_ωB97M-V_kJ_per_mol": -149.2, "centre": "Si6", "centre's_charge": 1.92, "centre's_neighbours": [{"atoms": "Si6–N5", "group": "NH₂(Si), which leaves", "length_ang": 1.985, "bond_order": 0.42, "charge": -0.95, "hydrogen_bonds_accepted": 0}, {"atoms": "Si6–F7", "group": "F", "length_ang": 1.687, "bond_order": 0.53, "charge": -0.64, "hydrogen_bonds_accepted": 0, "angle_from_the_leaving_atom": 87}, {"atoms": "Si6–F8", "group": "F", "length_ang": 1.705, "bond_order": 0.49, "charge": -0.63, "hydrogen_bonds_accepted": 1, "angle_from_the_leaving_atom": 86}, {"atoms": "Si6–F9", "group": "F", "length_ang": 1.719, "bond_order": 0.48, "charge": -0.61, "hydrogen_bonds_accepted": 1, "angle_from_the_leaving_atom": 87}, {"atoms": "Si6–O14", "group": "O(P)", "length_ang": 1.789, "bond_order": 0.49, "charge": -0.99, "hydrogen_bonds_accepted": 0, "angle_from_the_leaving_atom": 87}, {"atoms": "Si6–O17", "group": "OH", "length_ang": 1.735, "bond_order": 0.59, "charge": -0.87, "hydrogen_bonds_accepted": 1, "angle_from_the_leaving_atom": 179}]}, {"point": "saddle 8", "what": "Between the two ends of its descents, Si6–N5 breaks.", "unstable_mode_per_cm": "57i", "that_mode_mostly_changes": ["N5–Si6"], "free_energy_at_25_C_kJ_per_mol": {"ωB97M-V": -38.0, "PBE0-D3(BJ)": -35.6, "r²SCAN-D4": -44.5, "LC-ωPBE-D3(BJ)": -41.5, "ωB97M-V in C-PCM": -39.2}, "energy_without_thermal_terms_by_ωB97M-V_kJ_per_mol": -116.6, "centre": "Si6", "centre's_charge": 2.0, "centre's_neighbours": [{"atoms": "Si6–N5", "group": "NH₂(Si), which leaves", "length_ang": 3.122, "bond_order": 0.05, "charge": -1.03, "hydrogen_bonds_accepted": 0}, {"atoms": "Si6–F7", "group": "F", "length_ang": 1.677, "bond_order": 0.55, "charge": -0.63, "hydrogen_bonds_accepted": 0, "angle_from_the_leaving_atom": 88}, {"atoms": "Si6–F8", "group": "F", "length_ang": 1.648, "bond_order": 0.57, "charge": -0.6, "hydrogen_bonds_accepted": 0, "angle_from_the_leaving_atom": 69}, {"atoms": "Si6–F9", "group": "F", "length_ang": 1.638, "bond_order": 0.59, "charge": -0.6, "hydrogen_bonds_accepted": 0, "angle_from_the_leaving_atom": 70}, {"atoms": "Si6–O10", "group": "O(P)", "length_ang": 1.764, "bond_order": 0.52, "charge": -0.98, "hydrogen_bonds_accepted": 0, "angle_from_the_leaving_atom": 84}, {"atoms": "Si6–O15", "group": "OH", "length_ang": 1.68, "bond_order": 0.65, "charge": -0.87, "hydrogen_bonds_accepted": 2, "angle_from_the_leaving_atom": 175}]}, "the products' complex"], "barrier_at_25_C_kJ_per_mol": {"ωB97M-V": 38.8, "PBE0-D3(BJ)": 44.6, "r²SCAN-D4": 42.9, "LC-ωPBE-D3(BJ)": 42.7, "ωB97M-V in C-PCM": 46.6}}, "a_third_path": {"mechanism": "associative: the centre takes a new group, and the bond breaks afterwards", "points": ["the reactants' complex", "saddle 4", "intermediate 3", "saddle 5", "intermediate 4", "saddle 6", "intermediate 5", {"point": "saddle 9", "what": "Between the two ends of its descents, Si6–O14 forms.", "unstable_mode_per_cm": "50i", "that_mode_mostly_changes": ["Si6–O14"], "free_energy_at_25_C_kJ_per_mol": {"ωB97M-V": -1.3, "PBE0-D3(BJ)": -2.5, "r²SCAN-D4": -10.9, "LC-ωPBE-D3(BJ)": -7.0, "ωB97M-V in C-PCM": 9.2}, "energy_without_thermal_terms_by_ωB97M-V_kJ_per_mol": -83.8, "centre": "Si6", "centre's_charge": 1.98, "centre's_neighbours": [{"atoms": "Si6–N5", "group": "NH₂(Si), which leaves", "length_ang": 1.923, "bond_order": 0.49, "charge": -0.95, "hydrogen_bonds_accepted": 0}, {"atoms": "Si6–F7", "group": "F", "length_ang": 1.685, "bond_order": 0.51, "charge": -0.61, "hydrogen_bonds_accepted": 1, "angle_from_the_leaving_atom": 85}, {"atoms": "Si6–F8", "group": "F", "length_ang": 1.668, "bond_order": 0.55, "charge": -0.62, "hydrogen_bonds_accepted": 0, "angle_from_the_leaving_atom": 85}, {"atoms": "Si6–F9", "group": "F", "length_ang": 1.625, "bond_order": 0.59, "charge": -0.59, "hydrogen_bonds_accepted": 0, "angle_from_the_leaving_atom": 99}, {"atoms": "Si6–O14", "group": "OH(P)", "length_ang": 2.849, "bond_order": 0.06, "charge": -0.88, "hydrogen_bonds_accepted": 0, "angle_from_the_leaving_atom": 71}, {"atoms": "Si6–O17", "group": "OH", "length_ang": 1.66, "bond_order": 0.75, "charge": -0.9, "hydrogen_bonds_accepted": 0, "angle_from_the_leaving_atom": 151}]}, {"point": "intermediate 7", "what": "an adduct", "molecules": "Si₂H₁₂PN₄O₅F₃ + 2 H₂O", "free_energy_at_25_C_kJ_per_mol": {"ωB97M-V": -8.7, "PBE0-D3(BJ)": -6.1, "r²SCAN-D4": -18.2, "LC-ωPBE-D3(BJ)": -14.7, "ωB97M-V in C-PCM": 1.4}, "energy_without_thermal_terms_by_ωB97M-V_kJ_per_mol": -93.5, "centre": "Si6", "centre's_charge": 1.93, "centre's_neighbours": [{"atoms": "Si6–N5", "group": "NH₂(Si), which leaves", "length_ang": 1.993, "bond_order": 0.43, "charge": -0.94, "hydrogen_bonds_accepted": 0}, {"atoms": "Si6–F7", "group": "F", "length_ang": 1.688, "bond_order": 0.49, "charge": -0.61, "hydrogen_bonds_accepted": 1, "angle_from_the_leaving_atom": 87}, {"atoms": "Si6–F8", "group": "F", "length_ang": 1.676, "bond_order": 0.53, "charge": -0.63, "hydrogen_bonds_accepted": 0, "angle_from_the_leaving_atom": 86}, {"atoms": "Si6–F9", "group": "F", "length_ang": 1.673, "bond_order": 0.53, "charge": -0.62, "hydrogen_bonds_accepted": 1, "angle_from_the_leaving_atom": 88}, {"atoms": "Si6–O14", "group": "OH(P)", "length_ang": 2.004, "bond_order": 0.33, "charge": -0.83, "hydrogen_bonds_accepted": 0, "angle_from_the_leaving_atom": 84}, {"atoms": "Si6–O17", "group": "OH", "length_ang": 1.692, "bond_order": 0.67, "charge": -0.94, "hydrogen_bonds_accepted": 0, "angle_from_the_leaving_atom": 174}]}, {"point": "saddle 10", "what": "Between the two ends of its descents, H27 moves from O14 to O16.", "unstable_mode_per_cm": "597i", "that_mode_mostly_changes": ["O16–H27", "O14–H27"], "free_energy_at_25_C_kJ_per_mol": {"ωB97M-V": 4.4, "PBE0-D3(BJ)": 0.7, "r²SCAN-D4": -10.5, "LC-ωPBE-D3(BJ)": -7.9, "ωB97M-V in C-PCM": 28.8}, "energy_without_thermal_terms_by_ωB97M-V_kJ_per_mol": -83.8, "centre": "Si6", "centre's_charge": 1.93, "centre's_neighbours": [{"atoms": "Si6–N5", "group": "NH₂(Si), which leaves", "length_ang": 2.054, "bond_order": 0.36, "charge": -0.94, "hydrogen_bonds_accepted": 0}, {"atoms": "Si6–F7", "group": "F", "length_ang": 1.684, "bond_order": 0.52, "charge": -0.64, "hydrogen_bonds_accepted": 0, "angle_from_the_leaving_atom": 87}, {"atoms": "Si6–F8", "group": "F", "length_ang": 1.673, "bond_order": 0.55, "charge": -0.63, "hydrogen_bonds_accepted": 0, "angle_from_the_leaving_atom": 175}, {"atoms": "Si6–F9", "group": "F", "length_ang": 1.691, "bond_order": 0.52, "charge": -0.64, "hydrogen_bonds_accepted": 0, "angle_from_the_leaving_atom": 84}, {"atoms": "Si6–O14", "group": "OH(P)", "length_ang": 1.888, "bond_order": 0.41, "charge": -0.88, "hydrogen_bonds_accepted": 0, "angle_from_the_leaving_atom": 86}, {"atoms": "Si6–O17", "group": "OH", "length_ang": 1.705, "bond_order": 0.62, "charge": -0.94, "hydrogen_bonds_accepted": 0, "angle_from_the_leaving_atom": 89}], "other_changing_bonds": [{"atoms": "O14–H27", "length_ang": 1.187, "bond_order": 0.43}, {"atoms": "O16–H27", "length_ang": 1.237, "bond_order": 0.39}]}, "intermediate 6", "saddle 8", "the products' complex"], "barrier_at_25_C_kJ_per_mol": {"ωB97M-V": 40.5, "PBE0-D3(BJ)": 44.7, "r²SCAN-D4": 38.3, "LC-ωPBE-D3(BJ)": 39.4, "ωB97M-V in C-PCM": 59.5}}, "other_minima": [{"point": "intermediate 8", "what": "an adduct", "molecules": "Si₂H₁₂PN₄O₅F₃ + 2 H₂O", "free_energy_at_25_C_kJ_per_mol": {"ωB97M-V": -15.1, "PBE0-D3(BJ)": -18.5, "r²SCAN-D4": -26.0, "LC-ωPBE-D3(BJ)": -26.3, "ωB97M-V in C-PCM": -3.7}, "energy_without_thermal_terms_by_ωB97M-V_kJ_per_mol": -110.0, "centre": "Si6", "centre's_charge": 1.91, "centre's_neighbours": [{"atoms": "Si6–N5", "group": "NH(Si), which leaves", "length_ang": 1.804, "bond_order": 0.61, "charge": -1.17, "hydrogen_bonds_accepted": 0}, {"atoms": "Si6–F7", "group": "F", "length_ang": 1.726, "bond_order": 0.48, "charge": -0.61, "hydrogen_bonds_accepted": 1, "angle_from_the_leaving_atom": 95}, {"atoms": "Si6–F8", "group": "F", "length_ang": 1.685, "bond_order": 0.52, "charge": -0.64, "hydrogen_bonds_accepted": 0, "angle_from_the_leaving_atom": 93}, {"atoms": "Si6–F9", "group": "F", "length_ang": 1.704, "bond_order": 0.49, "charge": -0.64, "hydrogen_bonds_accepted": 1, "angle_from_the_leaving_atom": 95}, {"atoms": "Si6–O10", "group": "O(P)", "length_ang": 1.774, "bond_order": 0.51, "charge": -1.0, "hydrogen_bonds_accepted": 0, "angle_from_the_leaving_atom": 92}, {"atoms": "Si6–O15", "group": "OH₂", "length_ang": 1.924, "bond_order": 0.39, "charge": -0.69, "hydrogen_bonds_accepted": 0, "angle_from_the_leaving_atom": 179}]}], "ways_into_side_wells": [{"from": "intermediate 1", "to": "intermediate 8", "point": "saddle 11", "what": "Between the two ends of its descents, Si6–O15 forms.", "unstable_mode_per_cm": "91i", "that_mode_mostly_changes": ["Si6–O15"], "free_energy_at_25_C_kJ_per_mol": {"ωB97M-V": 0.9, "PBE0-D3(BJ)": -1.5, "r²SCAN-D4": -7.2, "LC-ωPBE-D3(BJ)": -8.1, "ωB97M-V in C-PCM": 15.0}, "energy_without_thermal_terms_by_ωB97M-V_kJ_per_mol": -83.8, "centre": "Si6", "centre's_charge": 1.96, "centre's_neighbours": [{"atoms": "Si6–N5", "group": "NH(Si), which leaves", "length_ang": 1.749, "bond_order": 0.68, "charge": -1.19, "hydrogen_bonds_accepted": 0}, {"atoms": "Si6–F7", "group": "F", "length_ang": 1.676, "bond_order": 0.54, "charge": -0.6, "hydrogen_bonds_accepted": 1, "angle_from_the_leaving_atom": 108}, {"atoms": "Si6–F8", "group": "F", "length_ang": 1.675, "bond_order": 0.55, "charge": -0.63, "hydrogen_bonds_accepted": 0, "angle_from_the_leaving_atom": 96}, {"atoms": "Si6–F9", "group": "F", "length_ang": 1.654, "bond_order": 0.57, "charge": -0.61, "hydrogen_bonds_accepted": 0, "angle_from_the_leaving_atom": 108}, {"atoms": "Si6–O10", "group": "O(P)", "length_ang": 1.753, "bond_order": 0.54, "charge": -1.0, "hydrogen_bonds_accepted": 0, "angle_from_the_leaving_atom": 93}, {"atoms": "Si6–O15", "group": "OH₂", "length_ang": 2.836, "bond_order": 0.08, "charge": -0.8, "hydrogen_bonds_accepted": 0, "angle_from_the_leaving_atom": 180}]}, {"from": "intermediate 8", "to": "an adduct", "point": "saddle 12", "what": "Between the two ends of its descents, H28 moves from O15 to O17 and H33 moves from O17 to O14.", "unstable_mode_per_cm": "560i", "that_mode_mostly_changes": ["O14–H33", "O17–H33"], "free_energy_at_25_C_kJ_per_mol": {"ωB97M-V": -2.6, "PBE0-D3(BJ)": -11.7, "r²SCAN-D4": -22.2, "LC-ωPBE-D3(BJ)": -16.7, "ωB97M-V in C-PCM": 5.9}, "energy_without_thermal_terms_by_ωB97M-V_kJ_per_mol": -87.0, "centre": "Si6", "centre's_charge": 1.89, "centre's_neighbours": [{"atoms": "Si6–N5", "group": "NH(Si), which leaves", "length_ang": 1.841, "bond_order": 0.58, "charge": -1.16, "hydrogen_bonds_accepted": 0}, {"atoms": "Si6–F7", "group": "F", "length_ang": 1.753, "bond_order": 0.45, "charge": -0.62, "hydrogen_bonds_accepted": 1, "angle_from_the_leaving_atom": 89}, {"atoms": "Si6–F8", "group": "F", "length_ang": 1.703, "bond_order": 0.51, "charge": -0.65, "hydrogen_bonds_accepted": 0, "angle_from_the_leaving_atom": 92}, {"atoms": "Si6–F9", "group": "F", "length_ang": 1.729, "bond_order": 0.46, "charge": -0.63, "hydrogen_bonds_accepted": 1, "angle_from_the_leaving_atom": 91}, {"atoms": "Si6–O10", "group": "O(P)", "length_ang": 1.807, "bond_order": 0.47, "charge": -1.0, "hydrogen_bonds_accepted": 0, "angle_from_the_leaving_atom": 91}, {"atoms": "Si6–O15", "group": "OH", "length_ang": 1.78, "bond_order": 0.54, "charge": -0.84, "hydrogen_bonds_accepted": 1, "angle_from_the_leaving_atom": 178}], "other_changing_bonds": [{"atoms": "O14–H33", "length_ang": 1.262, "bond_order": 0.37}, {"atoms": "O15–H28", "length_ang": 1.42, "bond_order": 0.25}, {"atoms": "O17–H28", "length_ang": 1.067, "bond_order": 0.59}, {"atoms": "O17–H33", "length_ang": 1.159, "bond_order": 0.47}]}, {"from": "an adduct", "to": "intermediate 4", "point": "saddle 13", "what": "Between the two ends of its descents, Si6–O10 breaks.", "unstable_mode_per_cm": "84i", "that_mode_mostly_changes": ["Si6–O10"], "free_energy_at_25_C_kJ_per_mol": {"ωB97M-V": 9.8, "PBE0-D3(BJ)": 6.2, "r²SCAN-D4": 1.6, "LC-ωPBE-D3(BJ)": 2.5, "ωB97M-V in C-PCM": 13.5}, "energy_without_thermal_terms_by_ωB97M-V_kJ_per_mol": -80.3, "centre": "Si6", "centre's_charge": 1.93, "centre's_neighbours": [{"atoms": "Si6–N5", "group": "NH(Si), which leaves", "length_ang": 1.801, "bond_order": 0.64, "charge": -1.17, "hydrogen_bonds_accepted": 0}, {"atoms": "Si6–F7", "group": "F", "length_ang": 1.694, "bond_order": 0.52, "charge": -0.64, "hydrogen_bonds_accepted": 0, "angle_from_the_leaving_atom": 90}, {"atoms": "Si6–F8", "group": "F", "length_ang": 1.658, "bond_order": 0.55, "charge": -0.63, "hydrogen_bonds_accepted": 0, "angle_from_the_leaving_atom": 97}, {"atoms": "Si6–F9", "group": "F", "length_ang": 1.699, "bond_order": 0.49, "charge": -0.62, "hydrogen_bonds_accepted": 1, "angle_from_the_leaving_atom": 91}, {"atoms": "Si6–O10", "group": "O(P)", "length_ang": 2.422, "bond_order": 0.17, "charge": -1.03, "hydrogen_bonds_accepted": 1, "angle_from_the_leaving_atom": 81}, {"atoms": "Si6–O15", "group": "OH", "length_ang": 1.732, "bond_order": 0.61, "charge": -0.86, "hydrogen_bonds_accepted": 1, "angle_from_the_leaving_atom": 164}]}, {"from": "intermediate 2", "to": "an adduct", "point": "saddle 14", "what": "Between the two ends of its descents, Si6–O17 forms.", "unstable_mode_per_cm": "86i", "that_mode_mostly_changes": ["Si6–O17"], "free_energy_at_25_C_kJ_per_mol": {"ωB97M-V": -4.2, "PBE0-D3(BJ)": -2.0, "r²SCAN-D4": -7.7, "LC-ωPBE-D3(BJ)": -8.8, "ωB97M-V in C-PCM": 6.8}, "energy_without_thermal_terms_by_ωB97M-V_kJ_per_mol": -83.9, "centre": "Si6", "centre's_charge": 1.99, "centre's_neighbours": [{"atoms": "Si6–N5", "group": "NH₂(Si), which leaves", "length_ang": 1.96, "bond_order": 0.46, "charge": -0.97, "hydrogen_bonds_accepted": 0}, {"atoms": "Si6–F7", "group": "F", "length_ang": 1.635, "bond_order": 0.6, "charge": -0.59, "hydrogen_bonds_accepted": 0, "angle_from_the_leaving_atom": 86}, {"atoms": "Si6–F8", "group": "F", "length_ang": 1.63, "bond_order": 0.59, "charge": -0.59, "hydrogen_bonds_accepted": 1, "angle_from_the_leaving_atom": 92}, {"atoms": "Si6–F9", "group": "F", "length_ang": 1.663, "bond_order": 0.57, "charge": -0.61, "hydrogen_bonds_accepted": 0, "angle_from_the_leaving_atom": 173}, {"atoms": "Si6–O14", "group": "O(P)", "length_ang": 1.66, "bond_order": 0.64, "charge": -0.99, "hydrogen_bonds_accepted": 0, "angle_from_the_leaving_atom": 86}, {"atoms": "Si6–O17", "group": "OH₂", "length_ang": 2.912, "bond_order": 0.07, "charge": -0.79, "hydrogen_bonds_accepted": 1, "angle_from_the_leaving_atom": 90}]}], "net_reaction": {"about": "That bond's reaction with the neutral reagent, between separate molecules in the continuum with no explicit water, each at 1 mol/L but for water, which is pure. Against eight measured equilibria, ωB97M-V's net reactions are 28 kJ/mol (109%) too favourable for the four in which HF replaces a borate's OH, and 6 (47%) off on average for the rest.", "smiles": "N[Si](N)(N)N[Si](F)(F)F + O=P(O)(O)O >> N[Si](N)(N)N + O=P(O)(O)O[Si](F)(F)F", "free_energy_at_25_C_kJ_per_mol": {"ωB97M-V": 5.8, "PBE0-D3(BJ)": 7.6, "r²SCAN-D4": 3.3, "LC-ωPBE-D3(BJ)": 9.0, "CCSD(T)": 1.1, "ωB97M-V in C-PCM": -0.1}, "energy_without_thermal_terms_by_ωB97M-V_kJ_per_mol": 8.2}, "other_saddles_or_held_points": {"about": "These are the structures' own B3LYP-D4 energies, with no thermal terms, above the reactants' complex. None is on the paths above.", "list": [{"between": ["the products' complex", "an adduct"], "is_a_saddle": true, "energy_kJ_per_mol": -9.8, "changing_bonds_ang": ["N–Si 3.28"]}, {"between": ["intermediate 1", "an adduct"], "is_a_saddle": true, "energy_kJ_per_mol": 15.2, "changing_bonds_ang": ["O–H 1.18", "O–H 1.25", "O–H 1.60"]}, {"between": ["the reactants' complex", "intermediate 4"], "is_a_saddle": true, "energy_kJ_per_mol": 28.5, "changing_bonds_ang": ["Si–O 2.27"]}, {"between": ["the reactants' complex", "an adduct"], "is_a_saddle": true, "energy_kJ_per_mol": 44.2, "changing_bonds_ang": ["Si–O 2.19"]}]}, "starts_in_the_search": 9591, "series": ["SiF₃ bound to N, in which what changes is the group that leaves", "SiF₃–NHSi(NH₂)₃ with each etchant"], "structures_ang": {"the separate cluster": ["N 0.958 1.540 -1.154", "Si -0.173 0.371 -0.635", "N -1.023 1.132 0.652", "N -0.908 -0.220 -2.062", "N 0.402 -1.086 0.161", "Si 0.631 -1.305 1.794", "F -0.702 -1.359 2.674", "F 1.518 -0.186 2.509", "F 1.370 -2.691 2.084", "H 1.450 2.126 -0.484", "H 1.519 1.382 -1.987", "H -1.227 2.128 0.588", "H -1.792 0.649 1.112", "H -1.236 0.429 -2.774", "H -1.487 -1.055 -2.037", "H 0.701 -1.854 -0.442"], "the reactants' complex": ["N 1.154 2.476 0.194", "Si 1.475 1.223 1.490", "N 0.171 1.471 2.567", "N 2.954 1.335 2.277", "N 1.440 -0.226 0.571", "Si 1.855 -1.781 0.994", "F 1.832 -2.019 2.569", "F 3.317 -2.234 0.545", "F 0.880 -2.852 0.334", "O -2.375 0.762 -2.683", "P -1.503 0.607 -1.367", "O -2.435 -0.319 -0.460", "O -1.334 1.969 -0.746", "O -0.202 -0.113 -1.662", "O -0.323 -2.499 -2.883", "O -1.534 -0.775 1.988", "O -2.561 -1.474 -4.063", "H 1.204 3.436 0.557", "H 1.821 2.422 -0.587", "H -0.491 2.229 2.400", "H 0.346 1.376 3.567", "H 3.112 1.972 3.055", "H 3.824 1.013 1.858", "H 0.871 -0.184 -0.311", "H -2.482 -0.087 -3.218", "H -2.080 -0.495 0.465", "H 0.177 2.347 -0.224", "H -0.232 -1.651 -2.372", "H -0.479 -3.182 -2.214", "H -0.977 0.001 2.249", "H -2.269 -0.783 2.619", "H -1.801 -1.981 -3.675", "H -3.354 -1.983 -3.834"], "saddle 1": ["N -0.068 1.091 -1.637", "Si -1.120 -0.404 -1.490", "N -2.617 0.279 -1.006", "N -0.840 -1.198 -2.960", "N -0.569 -1.390 -0.219", "Si 0.663 -2.556 -0.161", "F 2.040 -2.409 -0.972", "F 0.780 -3.410 1.190", "F 0.056 -3.741 -1.112", "O -0.223 -0.392 2.547", "P 1.245 -0.235 2.277", "O 1.646 1.295 2.137", "O 2.136 -0.705 3.522", "O 1.783 -1.022 1.097", "O 2.626 0.536 -1.020", "O -2.200 1.329 1.686", "O -0.111 2.697 0.742", "H -0.215 1.610 -2.513", "H 0.952 0.847 -1.590", "H -2.962 1.088 -1.526", "H -3.391 -0.373 -0.864", "H -1.115 -2.172 -3.075", "H -0.894 -0.698 -3.846", "H -0.754 -0.995 0.712", "H -1.553 0.687 2.063", "H -0.204 1.769 -0.857", "H 1.890 -0.291 4.367", "H 2.415 -0.031 -0.240", "H 3.115 -0.042 -1.624", "H -0.965 2.362 1.133", "H -2.429 0.954 0.803", "H 1.003 1.858 1.604", "H -0.119 3.662 0.830"], "intermediate 1": ["N 1.774 0.114 3.013", "Si 0.849 0.114 1.610", "N 0.040 -1.503 1.561", "N 1.936 0.013 0.134", "N -0.174 1.450 1.554", "Si -1.269 1.907 0.286", "F -0.820 2.923 -0.930", "F -2.823 1.393 0.156", "F -1.797 3.238 1.187", "O 0.524 -1.055 -2.032", "P -0.841 -0.407 -1.866", "O -1.146 0.552 -3.104", "O -2.015 -1.334 -1.730", "O -0.692 0.512 -0.598", "O 0.666 2.502 -3.274", "O 0.988 -3.189 -0.460", "O -2.660 -1.564 0.875", "H 2.127 0.979 3.418", "H 2.317 -0.693 3.313", "H -0.997 -1.448 1.349", "H 0.114 -1.974 2.473", "H 2.772 -0.558 0.320", "H 2.281 0.946 -0.130", "H -0.186 2.027 2.395", "H 0.794 -2.508 -1.156", "H -0.436 1.241 -3.258", "H 1.581 2.195 -3.176", "H 1.471 -0.385 -0.728", "H 0.416 2.841 -2.395", "H 0.366 -3.913 -0.627", "H 0.428 -2.179 0.846", "H -3.091 -0.719 1.079", "H -2.497 -1.517 -0.105"], "saddle 2": ["N -0.655 -1.475 2.033", "Si -0.293 -2.462 0.513", "N 0.730 -3.690 1.027", "N -1.690 -3.105 -0.165", "N 0.243 -1.206 -0.614", "Si 1.756 -0.252 -0.347", "F 1.861 -0.917 1.216", "F 1.666 0.296 -1.958", "F 3.247 -0.826 -0.663", "O 1.567 1.296 0.222", "P 0.843 1.930 1.512", "O 0.738 3.464 1.115", "O -0.544 1.307 1.580", "O 1.698 1.828 2.728", "O -1.590 0.532 -0.681", "O -0.678 4.116 -0.998", "O -0.436 1.950 -2.654", "H 0.046 -1.637 2.768", "H -1.563 -1.739 2.436", "H 1.557 -3.516 1.593", "H 0.797 -4.561 0.503", "H -2.151 -3.928 0.216", "H -2.294 -2.580 -0.792", "H 0.208 -1.557 -1.579", "H -0.709 -0.337 -0.683", "H -0.674 -0.432 1.887", "H 0.391 1.430 -2.583", "H -1.339 1.015 0.166", "H -0.310 4.918 -1.400", "H 0.186 3.683 0.301", "H -0.563 3.407 -1.675", "H -1.343 1.126 -1.439", "H -0.700 1.923 -3.587"], "intermediate 2": ["N -0.155 -1.367 -2.145", "Si 0.444 -2.424 -0.776", "N 2.112 -2.317 -0.874", "N -0.088 -4.011 -0.862", "N -0.406 -1.687 0.628", "Si 0.525 -0.249 1.605", "F 1.482 -1.406 2.220", "F 1.290 0.933 2.482", "F -0.893 0.039 2.348", "O 1.002 1.214 -2.188", "P 0.608 1.672 -0.818", "O 0.872 0.407 0.137", "O -0.824 2.102 -0.606", "O 1.616 2.791 -0.338", "O -2.393 -0.135 -0.860", "O -1.614 3.012 1.815", "O 0.882 4.119 1.798", "H -1.137 -1.059 -1.993", "H 0.388 -0.473 -2.269", "H 2.594 -1.440 -1.058", "H 2.710 -2.994 -0.405", "H -0.986 -4.318 -0.496", "H 0.319 -4.686 -1.507", "H -0.674 -2.419 1.297", "H -0.047 3.794 1.924", "H -0.122 -1.866 -3.043", "H -1.971 0.757 -0.787", "H -3.344 0.015 -0.957", "H -1.397 2.651 0.917", "H -1.300 -1.272 0.305", "H -1.631 2.230 2.390", "H 0.802 5.070 1.631", "H 1.337 3.316 0.484"], "saddle 3": ["N -0.285 -1.447 -2.138", "Si 0.356 -2.580 -0.836", "N 2.031 -2.358 -0.930", "N 0.022 -4.204 -1.155", "N -0.504 -1.991 0.528", "Si 0.730 0.061 1.933", "F 1.507 -1.254 2.355", "F 1.356 1.151 2.927", "F -0.789 0.046 2.389", "O 1.009 1.024 -2.000", "P 0.620 1.632 -0.694", "O 1.064 0.555 0.452", "O -0.831 1.943 -0.448", "O 1.547 2.875 -0.411", "O -2.546 -0.147 -0.922", "O -1.576 3.276 1.793", "O 0.953 4.253 1.715", "H -1.256 -1.129 -1.938", "H 0.274 -0.559 -2.205", "H 2.445 -1.431 -0.868", "H 2.663 -3.072 -0.574", "H -0.863 -4.635 -0.898", "H 0.531 -4.749 -1.848", "H -0.573 -2.617 1.330", "H 0.009 3.981 1.861", "H -0.276 -1.883 -3.066", "H -1.998 0.659 -0.755", "H -3.336 0.167 -1.385", "H -1.379 2.739 0.983", "H -1.417 -1.567 0.353", "H -1.732 2.627 2.496", "H 0.925 5.207 1.543", "H 1.318 3.430 0.411"], "the products' complex": ["N -0.282 1.617 -0.700", "Si 0.530 0.742 -2.066", "N -0.278 1.202 -3.453", "N 2.188 0.898 -2.135", "N 0.240 -0.984 -1.557", "Si -2.734 -0.432 1.483", "F -2.963 0.930 2.360", "F -2.710 -1.343 2.920", "F -2.752 0.533 0.048", "O -1.150 -0.839 1.122", "P 0.114 -1.365 1.933", "O 1.161 -1.717 0.905", "O -0.354 -2.757 2.584", "O 0.486 -0.372 2.991", "O -4.014 -1.331 0.940", "O 3.288 -0.091 0.473", "O 1.411 1.748 1.481", "H 0.330 1.637 0.172", "H -1.207 1.224 -0.423", "H 0.065 0.975 -4.384", "H -1.255 1.490 -3.458", "H 2.622 1.673 -2.632", "H 2.787 0.524 -1.392", "H -0.760 -1.208 -1.471", "H 0.669 -1.259 -0.620", "H -0.447 2.602 -0.946", "H -1.182 -2.648 3.091", "H -4.344 -1.070 0.068", "H 2.206 1.280 1.142", "H 4.080 -0.368 0.955", "H 2.589 -0.758 0.691", "H 0.623 -1.635 -2.256", "H 1.045 1.103 2.133"], "saddle 4": ["N 1.791 1.553 0.463", "Si 0.091 1.841 0.486", "N -0.600 3.339 0.835", "N -0.426 0.838 1.930", "N -0.547 1.188 -0.954", "Si -1.964 1.518 -1.793", "F -2.242 3.098 -1.730", "F -3.334 0.945 -1.213", "F -1.873 1.242 -3.357", "O 2.690 -0.956 1.132", "P 1.663 -2.171 1.015", "O 2.294 -3.243 2.031", "O 1.651 -2.727 -0.379", "O 0.335 -1.764 1.608", "O -1.879 -1.235 -2.145", "O 0.893 -0.973 -2.253", "O -2.095 -2.097 0.471", "H 2.325 2.025 1.198", "H 2.327 -0.062 0.835", "H -0.586 3.719 1.780", "H -0.633 4.080 0.138", "H -0.032 1.183 2.816", "H -1.447 0.833 2.054", "H -0.120 -0.173 1.840", "H -0.926 -1.316 -2.350", "H 2.248 1.755 -0.430", "H 0.023 0.429 -1.372", "H -2.355 -3.026 0.560", "H 3.067 -3.714 1.677", "H 1.570 -0.865 -2.936", "H 1.245 -1.639 -1.604", "H -1.961 -1.585 -1.227", "H -1.192 -2.042 0.875"], "intermediate 3": ["N 1.790 1.741 0.948", "Si 0.078 1.923 0.801", "N -0.515 3.489 0.853", "N -0.411 0.964 2.309", "N -0.551 0.973 -0.461", "Si -1.677 1.120 -1.748", "F -1.869 2.776 -1.593", "F -3.275 0.883 -1.509", "F -1.180 1.284 -3.293", "O 2.546 -0.789 0.272", "P 1.594 -2.006 0.648", "O 2.318 -2.746 1.884", "O 1.533 -2.929 -0.535", "O 0.292 -1.491 1.208", "O -1.602 -0.720 -2.066", "O 0.668 -1.731 -2.789", "O -2.084 -2.089 0.093", "H 2.195 1.946 1.865", "H 2.263 0.128 0.601", "H -0.119 4.216 1.443", "H -1.335 3.783 0.330", "H 0.038 1.279 3.178", "H -1.424 0.985 2.475", "H -0.141 -0.036 2.147", "H -0.718 -1.102 -2.400", "H 2.339 2.244 0.247", "H -0.246 0.008 -0.313", "H -2.171 -3.046 -0.034", "H 3.152 -3.185 1.645", "H 0.581 -2.401 -3.484", "H 1.005 -2.216 -1.986", "H -1.868 -1.299 -1.276", "H -1.206 -1.957 0.541"], "saddle 5": ["N 1.396 1.926 0.604", "Si -0.309 1.887 0.922", "N -0.971 3.387 1.302", "N -0.283 0.792 2.418", "N -1.198 0.932 -0.161", "Si -1.050 0.917 -1.892", "F -0.331 2.487 -1.768", "F -2.245 1.535 -2.829", "F 0.248 0.500 -2.827", "O 2.166 -0.466 -0.307", "P 1.698 -1.817 0.347", "O 2.974 -2.429 1.097", "O 1.476 -2.829 -0.772", "O 0.563 -1.615 1.307", "O -1.641 -0.720 -2.049", "O 0.089 -2.480 -2.710", "O -2.009 -2.003 0.427", "H 1.993 2.171 1.398", "H 1.865 0.429 0.106", "H -0.457 4.108 1.802", "H -1.974 3.558 1.289", "H 0.312 1.150 3.175", "H -1.216 0.657 2.827", "H 0.079 -0.155 2.145", "H -0.604 -1.743 -2.504", "H 1.663 2.523 -0.181", "H -1.644 0.116 0.255", "H -2.225 -2.939 0.306", "H 3.213 -1.963 1.917", "H 0.638 -2.150 -3.440", "H 0.786 -2.617 -1.737", "H -1.925 -1.164 -1.221", "H -1.077 -1.984 0.754"], "intermediate 4": ["N -1.315 1.647 0.305", "Si 0.304 2.351 -0.080", "N 0.033 3.890 -0.670", "N 1.010 2.329 1.613", "N 1.310 1.324 -0.940", "Si 0.973 0.252 -2.279", "F 2.612 -0.181 -2.365", "F 1.038 0.768 -3.836", "F -0.679 0.745 -2.229", "O -0.876 -0.871 1.000", "P 0.427 -1.324 1.633", "O 1.385 -1.906 0.496", "O 1.146 -0.288 2.447", "O 0.160 -2.585 2.566", "O 0.576 -1.349 -1.996", "O -1.780 -2.433 -0.955", "O -1.209 -4.332 1.067", "H -1.907 1.613 -0.535", "H -1.205 0.632 0.640", "H -0.665 4.527 -0.289", "H 0.708 4.361 -1.269", "H 1.966 2.712 1.634", "H 0.472 2.883 2.293", "H 2.275 1.277 -0.608", "H -0.371 -1.577 -1.884", "H -1.835 2.169 1.024", "H -1.564 -1.797 -0.220", "H -1.449 -3.795 0.277", "H -0.335 -3.305 2.071", "H 1.093 -1.739 -0.445", "H 1.074 1.334 1.990", "H -2.710 -2.276 -1.179", "H -0.660 -5.055 0.725"], "saddle 6": ["N -0.032 1.525 -0.895", "Si -0.399 1.712 0.884", "N -2.029 1.966 1.203", "N 0.540 3.040 1.312", "N -0.039 0.130 1.600", "Si 1.632 -0.488 1.903", "F 1.178 -0.991 3.451", "F 2.760 0.500 2.546", "F 2.070 0.042 0.348", "O -0.246 -1.006 -2.003", "P -0.499 -2.153 -1.071", "O 0.814 -3.000 -0.781", "O -1.102 -1.719 0.276", "O -1.414 -3.263 -1.714", "O 2.006 -2.049 1.433", "O -3.499 -2.419 -3.058", "O 2.751 2.208 -1.211", "H -0.645 2.138 -1.447", "H 0.947 1.808 -1.125", "H -2.485 2.855 1.016", "H -2.695 1.207 1.329", "H 1.453 3.220 0.900", "H 0.435 3.492 2.218", "H -0.575 0.057 2.473", "H 1.883 -2.718 2.125", "H -0.153 0.553 -1.288", "H 1.327 -2.681 0.014", "H 3.158 2.032 -2.073", "H -0.584 -0.785 0.904", "H -2.208 -2.912 -2.231", "H -3.241 -1.894 -3.833", "H -4.048 -1.820 -2.527", "H 2.939 1.416 -0.676"], "intermediate 5": ["N -1.524 -0.814 2.024", "Si 0.023 0.084 2.398", "N 0.939 -0.581 3.630", "N -0.536 1.624 2.768", "N 0.941 -0.106 0.876", "Si 1.572 -1.859 0.137", "F 2.480 -1.961 1.493", "F 2.038 -3.389 -0.326", "F 0.010 -2.330 0.243", "O -2.802 0.040 -0.209", "P -1.997 0.672 -1.306", "O -2.986 1.728 -2.017", "O -0.722 1.371 -0.904", "O -1.698 -0.445 -2.396", "O 2.163 -1.162 -1.209", "O 0.140 0.131 -4.200", "O 1.591 1.278 -2.188", "H -1.365 -1.816 1.863", "H -2.033 -0.459 1.154", "H 0.696 -0.469 4.611", "H 1.645 -1.294 3.470", "H -1.312 2.055 2.269", "H 0.074 2.318 3.193", "H 0.376 0.376 0.141", "H 2.015 -0.217 -1.460", "H -2.186 -0.738 2.806", "H 0.820 0.563 -3.632", "H 1.784 0.479 0.960", "H 2.127 2.082 -2.122", "H -2.561 2.268 -2.705", "H 0.563 -0.672 -4.542", "H 0.727 1.463 -1.729", "H -1.003 -0.220 -3.091"], "saddle 7": ["N -1.039 1.106 1.571", "Si -1.202 -0.707 1.716", "N -0.198 -1.136 2.984", "N -2.778 -1.212 1.970", "N -0.797 -1.231 0.043", "Si 0.925 -1.906 -0.408", "F 2.232 -1.718 -1.413", "F 1.522 -0.618 0.505", "F 0.158 -2.753 -1.606", "O 0.042 0.341 -1.971", "P 0.490 1.774 -1.862", "O -0.546 2.854 -1.943", "O 1.242 1.955 -0.437", "O 1.601 2.097 -2.958", "O 1.221 -3.160 0.610", "O 3.476 0.225 -2.980", "O -2.656 2.158 -0.400", "H -1.718 1.515 0.863", "H -1.233 1.569 2.468", "H -0.281 -2.047 3.432", "H 0.725 -0.728 3.117", "H -3.453 -1.335 1.219", "H -3.218 -1.170 2.887", "H -0.851 -0.447 -0.654", "H 1.660 -2.951 1.447", "H -0.108 1.434 1.268", "H 1.655 1.124 -0.129", "H -3.149 2.949 -0.134", "H -1.492 -1.917 -0.276", "H 2.335 1.412 -2.994", "H 4.279 0.513 -2.518", "H 3.094 -0.472 -2.411", "H -1.938 2.483 -1.006"], "intermediate 6": ["N -2.276 0.200 -0.499", "Si -1.370 -1.341 -0.120", "N -2.565 -2.521 -0.254", "N -0.613 -1.460 1.367", "N -0.122 -1.335 -1.405", "Si 1.054 0.230 -1.736", "F 1.427 -0.474 -3.223", "F -0.322 0.984 -2.404", "F 2.309 -0.683 -0.998", "O 2.149 2.689 0.285", "P 0.937 1.898 0.912", "O 1.482 1.145 2.186", "O -0.174 2.793 1.337", "O 0.536 0.828 -0.131", "O 3.186 -0.717 1.549", "O -2.604 1.733 1.790", "O 2.067 1.613 -2.000", "H -3.191 0.030 -0.935", "H -1.740 0.805 -1.143", "H -3.323 -2.461 -0.930", "H -2.391 -3.482 0.032", "H 0.223 -0.938 1.611", "H -1.116 -1.801 2.182", "H -0.569 -1.532 -2.309", "H 2.283 2.381 -0.685", "H 2.169 0.422 1.997", "H -2.566 1.180 2.585", "H 0.504 -2.136 -1.253", "H 2.971 -1.569 1.961", "H -2.457 0.764 0.378", "H -1.704 2.147 1.717", "H 2.920 -0.810 0.607", "H 2.887 1.417 -2.475"], "saddle 8": ["N 0.207 1.334 -2.612", "Si -1.560 1.163 -2.079", "N -1.996 -0.394 -1.602", "N -2.369 1.513 -3.535", "N -1.566 2.152 -0.693", "Si 0.533 1.130 1.380", "F 0.460 2.632 2.122", "F 1.275 1.840 0.091", "F -0.979 0.813 1.925", "O 0.418 -0.374 0.465", "P 1.441 -1.248 -0.304", "O 2.777 -1.216 0.562", "O 0.902 -2.715 -0.271", "O 1.698 -0.842 -1.712", "O 1.702 0.482 2.398", "O 0.186 -3.621 2.017", "O 1.118 -1.845 3.820", "H 0.666 2.163 -2.216", "H 0.316 1.386 -3.632", "H -2.234 -1.116 -2.277", "H -1.679 -0.778 -0.717", "H -2.064 2.278 -4.135", "H -1.178 3.093 -0.727", "H -2.376 2.124 -0.077", "H 1.304 -1.001 3.350", "H 0.781 0.513 -2.291", "H -0.782 -3.634 2.076", "H 2.130 1.102 3.009", "H 0.485 -2.968 2.707", "H 2.670 -0.679 1.387", "H -3.380 1.400 -3.587", "H 0.617 -3.074 0.649", "H 0.476 -1.614 4.509"], "saddle 9": ["N -2.383 1.354 0.238", "Si -2.157 0.439 1.795", "N -3.260 -0.772 2.119", "N -2.151 1.654 2.948", "N -0.566 -0.386 1.543", "Si -0.309 -1.872 0.350", "F -1.377 -1.054 -0.664", "F 0.984 -2.255 1.333", "F -1.392 -2.905 0.982", "O -0.051 2.226 -0.727", "P 0.913 1.345 -1.477", "O 2.050 1.995 -2.198", "O 0.120 0.474 -2.579", "O 1.420 0.260 -0.412", "O 3.984 0.430 -3.252", "O 3.472 -1.183 -1.133", "O 0.398 -2.545 -0.992", "H -1.460 1.739 -0.160", "H -3.023 2.150 0.354", "H -4.182 -0.571 2.500", "H -3.176 -1.722 1.764", "H -1.825 2.600 2.756", "H -2.157 1.446 3.945", "H -0.227 -0.690 2.466", "H 4.181 -1.141 -0.473", "H 4.820 0.921 -3.242", "H 2.219 -0.301 -0.689", "H 0.144 0.301 1.242", "H 3.301 1.068 -2.916", "H -2.777 0.760 -0.501", "H 3.803 -0.662 -1.911", "H -0.567 -0.097 -2.185", "H 1.232 -3.006 -0.824"], "intermediate 7": ["N -2.482 1.363 0.273", "Si -2.134 0.450 1.819", "N -3.113 -0.864 2.136", "N -2.263 1.655 2.983", "N -0.483 -0.179 1.505", "Si -0.059 -1.563 0.135", "F -1.263 -0.854 -0.813", "F 1.240 -1.972 1.111", "F -1.126 -2.585 0.919", "O 0.006 2.047 -0.511", "P 0.864 1.215 -1.415", "O 2.145 1.781 -1.920", "O 0.031 0.707 -2.686", "O 1.180 -0.167 -0.596", "O 3.985 0.265 -3.183", "O 3.419 -1.201 -1.008", "O 0.372 -2.600 -1.131", "H -1.582 1.754 -0.130", "H -3.144 2.136 0.411", "H -4.051 -0.771 2.516", "H -2.904 -1.792 1.773", "H -2.022 2.627 2.801", "H -2.234 1.436 3.977", "H -0.127 -0.573 2.385", "H 4.036 -0.997 -0.287", "H 4.832 0.736 -3.202", "H 2.140 -0.587 -0.762", "H 0.134 0.623 1.319", "H 3.332 0.912 -2.811", "H -2.873 0.751 -0.453", "H 3.778 -0.733 -1.812", "H -0.740 0.167 -2.424", "H 1.107 -3.189 -0.918"], "saddle 10": ["N 2.761 -0.008 1.360", "Si 1.769 0.566 -0.078", "N 1.746 -0.703 -1.213", "N 2.380 1.969 -0.762", "N 0.210 0.919 0.675", "Si -0.665 -0.516 1.857", "F 0.326 0.047 3.098", "F -1.505 -1.612 2.801", "F -1.798 0.697 2.183", "O -3.079 -2.181 -1.357", "P -1.696 -1.987 -0.844", "O -0.890 -3.148 -0.346", "O -0.875 -1.200 -1.988", "O -1.760 -0.887 0.365", "O -1.805 1.434 -2.359", "O -3.232 0.947 -0.209", "O 0.536 -1.613 1.348", "H 2.811 0.670 2.132", "H 3.730 -0.238 1.103", "H 1.934 -1.653 -0.888", "H 2.228 -0.533 -2.097", "H 3.201 1.974 -1.365", "H 2.151 2.897 -0.414", "H 0.273 1.756 1.267", "H -3.133 1.621 0.484", "H -1.058 2.040 -2.232", "H -2.520 -0.007 0.128", "H -0.464 1.176 -0.057", "H -1.412 0.533 -2.339", "H 2.304 -0.865 1.724", "H -2.751 1.293 -1.025", "H 0.086 -1.036 -1.751", "H 0.196 -2.353 0.801"], "intermediate 8": ["N -1.424 1.567 -0.020", "Si 0.303 2.108 -0.335", "N 0.423 3.748 -0.672", "N 0.999 1.956 1.346", "N 0.942 1.084 -1.470", "Si 0.605 -0.669 -1.731", "F 2.215 -1.188 -1.392", "F 1.000 -0.589 -3.367", "F -1.053 -0.462 -2.069", "O 0.147 -0.885 -0.031", "P 0.548 -1.569 1.311", "O 2.057 -2.089 1.085", "O 0.567 -0.507 2.399", "O -0.327 -2.755 1.621", "O 0.248 -2.534 -2.042", "O -1.874 0.684 2.607", "O -1.511 -3.695 -0.548", "H -2.092 2.323 -0.215", "H -1.655 0.786 -0.657", "H 0.348 4.471 0.040", "H 0.276 4.115 -1.610", "H 2.011 2.141 1.336", "H 0.594 2.623 2.017", "H 1.625 1.492 -2.107", "H 1.035 -3.101 -1.994", "H -1.631 1.232 0.960", "H -1.037 0.158 2.664", "H -0.478 -2.982 -1.481", "H -2.391 -3.297 -0.629", "H 2.396 -1.811 0.204", "H 0.871 0.985 1.775", "H -2.591 0.035 2.676", "H -1.147 -3.374 0.328"], "saddle 11": ["N -1.476 1.660 0.220", "Si 0.191 2.214 -0.310", "N 0.253 3.867 -0.561", "N 1.129 1.909 1.216", "N 0.700 1.293 -1.609", "Si 0.733 -0.446 -1.787", "F 2.220 -0.994 -1.244", "F 1.368 -0.457 -3.337", "F -0.720 -0.935 -2.408", "O 0.081 -0.722 -0.184", "P 0.248 -1.516 1.160", "O 1.576 -2.404 0.967", "O 0.484 -0.494 2.260", "O -0.894 -2.458 1.397", "O 0.787 -3.266 -2.092", "O -1.613 1.093 2.948", "O -1.535 -3.975 -0.739", "H -2.207 2.302 -0.113", "H -1.691 0.728 -0.161", "H 0.223 4.541 0.203", "H 0.010 4.289 -1.455", "H 2.142 1.964 1.041", "H 0.929 2.599 1.954", "H 1.113 1.819 -2.380", "H 1.487 -3.568 -1.496", "H -1.603 1.559 1.267", "H -0.912 0.403 2.836", "H -0.048 -3.543 -1.647", "H -2.319 -3.586 -1.153", "H 2.183 -2.013 0.309", "H 0.941 0.946 1.649", "H -2.419 0.608 3.183", "H -1.362 -3.417 0.066"], "saddle 12": ["N -1.399 1.844 -0.166", "Si 0.401 2.095 -0.383", "N 0.822 3.659 -0.822", "N 0.917 2.023 1.381", "N 0.937 0.879 -1.366", "Si 0.299 -0.815 -1.700", "F 1.905 -1.457 -1.417", "F 0.666 -0.677 -3.357", "F -1.299 -0.208 -1.957", "O -0.149 -1.021 0.039", "P 0.494 -1.435 1.382", "O 2.080 -1.410 1.156", "O 0.194 -0.437 2.473", "O 0.063 -2.863 1.737", "O -0.295 -2.470 -1.981", "O -2.159 0.896 2.358", "O -0.535 -4.185 -0.199", "H -1.931 2.701 -0.364", "H -1.695 1.122 -0.853", "H 0.810 4.447 -0.177", "H 0.824 3.958 -1.795", "H 1.938 2.116 1.470", "H 0.512 2.780 1.950", "H 1.828 1.064 -1.825", "H 0.011 -2.834 -2.823", "H -1.712 1.504 0.783", "H -1.370 0.310 2.484", "H -0.446 -3.477 -0.992", "H -1.469 -4.446 -0.148", "H 2.287 -1.491 0.191", "H 0.658 1.117 1.859", "H -2.918 0.296 2.303", "H -0.266 -3.586 0.756"], "saddle 13": ["N -1.406 0.981 -0.518", "Si 0.295 1.428 -1.018", "N 0.440 3.011 -1.553", "N 1.142 1.416 0.590", "N 0.803 0.253 -2.078", "Si 0.582 -1.534 -2.136", "F 2.254 -1.755 -1.977", "F 0.550 -1.692 -3.787", "F -1.095 -1.361 -1.927", "O 0.552 -1.236 0.267", "P 0.053 -2.190 1.329", "O 1.322 -2.861 2.070", "O -0.797 -1.650 2.436", "O -0.703 -3.386 0.606", "O 0.349 -3.200 -1.726", "O -1.935 0.725 2.221", "O -0.211 2.787 2.625", "H -2.094 1.632 -0.917", "H -1.616 0.043 -0.903", "H 0.497 3.806 -0.919", "H 0.183 3.290 -2.497", "H 2.121 1.719 0.514", "H 0.689 1.996 1.344", "H 1.627 0.531 -2.613", "H 1.185 -3.687 -1.698", "H -1.602 0.938 0.516", "H -1.534 -0.182 2.352", "H -0.938 2.118 2.598", "H -0.617 3.617 2.332", "H 2.004 -3.187 1.457", "H 1.138 0.419 0.886", "H -2.866 0.655 2.479", "H -0.372 -3.446 -0.353"], "saddle 14": ["N -1.687 -0.213 0.863", "Si -0.696 -1.530 0.070", "N -1.895 -2.581 -0.477", "N 0.417 -2.317 1.034", "N 0.221 -0.688 -1.230", "Si 1.486 0.764 -0.861", "F 2.485 0.013 -1.915", "F 0.602 1.824 -1.728", "F 2.689 1.843 -0.470", "O 1.192 2.896 1.977", "P 1.128 1.298 2.159", "O 2.434 0.774 2.672", "O -0.139 1.009 2.904", "O 0.884 0.726 0.685", "O -2.133 2.033 -0.845", "O -1.956 0.207 -2.923", "O 3.115 -1.038 0.744", "H -1.195 0.197 1.695", "H -2.590 -0.576 1.194", "H -2.802 -2.253 -0.805", "H -1.656 -3.487 -0.874", "H 1.387 -2.018 1.128", "H 0.156 -3.077 1.656", "H -0.478 -0.331 -1.920", "H 2.019 3.207 1.571", "H -1.283 2.470 -1.023", "H -2.226 0.883 -2.263", "H 0.724 -1.413 -1.757", "H -2.759 2.742 -0.632", "H -1.900 0.601 0.241", "H -2.651 -0.468 -2.891", "H 3.052 -0.412 1.504", "H 4.055 -1.088 0.518"]}, "run_times": ["search by a learned potential (OrbMol-v2) plus a model of solvation (33 atoms): 1,183 s on 32 vCPUs (AMD EPYC).", "convergence of saddles, with the descents to their ends, by B3LYP-D4 in C-PCM water, in PySCF, 18 runs (33 atoms): 609 to 1,564 s each on 16 vCPUs (AMD EPYC, Intel Xeon).", "relaxation of the lowest candidates by B3LYP-D4 in C-PCM water, in PySCF, 12 runs (33 atoms): 93 to 914 s each on 16 vCPUs (AMD EPYC, Intel Xeon).", "vibrations by B3LYP-D4 in C-PCM water, in PySCF, 24 runs (33 atoms): 1,022 to 3,287 s each on 32 vCPUs (AMD EPYC, Intel Xeon).", "def2-TZVPD single points in PySCF, in four functionals in SMD water, and in ωB97M-V also in C-PCM and a vacuum, 26 runs (33 atoms): 963 to 1,495 s each on 8 vCPUs (AMD EPYC, Intel Xeon).", "search by a learned potential (OrbMol-v2) plus a model of solvation, 5 runs (11 to 17 atoms): 78 to 428 s each on 16 vCPUs (AMD EPYC, Intel Xeon).", "relaxation of the lowest candidates by B3LYP-D4 in C-PCM water, in PySCF (16 atoms): 146 s on 8 vCPUs (Intel Xeon).", "vibrations by B3LYP-D4 in C-PCM water, in PySCF, 4 runs (11 to 17 atoms): 85 to 237 s each on 16 vCPUs (AMD EPYC).", "relaxation of the lowest candidates by B3LYP-D4 in C-PCM water, in PySCF, 5 runs (8 to 17 atoms): 66 to 437 s each on 4 vCPUs (AMD EPYC, Intel Xeon).", "def2-TZVPD single points in PySCF, in four functionals in SMD water, and in ωB97M-V also in C-PCM and a vacuum, 6 runs (8 to 17 atoms): 142 to 313 s each on 4 vCPUs (AMD EPYC, Intel Xeon).", "search by a learned potential (OrbMol-v2) plus a model of solvation (8 atoms): 161 s on 4 vCPUs (AMD EPYC).", "vibrations by B3LYP-D4 in C-PCM water, in PySCF, 2 runs (8 to 13 atoms): 79 to 189 s each on 4 vCPUs (AMD EPYC)."]}